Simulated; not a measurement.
{"formula": "Rb3Cu2Br5Cl2", "space_group": "I4/mmm", "property": "band gap", "method": {"name": "HSE06, without phonons or spin–orbit coupling", "program": "dft", "known_error": "In our tests HSE06 closed several narrow gaps, of up to 0.3 eV, and an optical one of 0.75 eV. A zero can also be false where the real crystal has a lower symmetry."}, "notes": ["The calculation keeps the crystal's symmetry, so it could miss a gap that needs orbitals or charges to order, or atoms to pair."], "caution": "The crystal's structure or ground state is in some doubt; see the notes after the results.", "values": {"band_gap_eV": 0.0}, "structure": {"cell": {"a": 5.116, "c": 25.839}, "sites": [["Rb", "2a", 0, 0, 0], ["Rb", "4e", 0, 0, 0.1843], ["Cu", "4e", 0, 0, 0.4008], ["Br", "2b", 0, 0, 0.5], ["Br", "8g", 0, 0.5, 0.0946], ["Cl", "4e", 0, 0, 0.3092]], "relaxed_in": "r²SCAN+rVV10", "starting_structure": "a calculated one from the Alexandria database"}, "ground_state": {"method": "r²SCAN+rVV10", "program": "dft", "energy_above_hull_meV_per_atom": 33, "band_gap_eV": 0.0, "magnetic_order": "none"}, "notes_on_the_results": {"notes": ["The remaining notes are on the crystal's structure and ground state.", "By the formula's charges, there are holes on its Cu or its anions, which r²SCAN+rVV10 may spread too far. So the real crystal may have moments or a gap, as most other salts with such holes do in our calculations."]}, "run_times": {"this_property": ["HSE06 single point with band energies (12 atoms, 64 k-points, bands at 3 k-points): 42 s on 16 vCPUs (Intel Xeon).", "HSE06 single point (12 atoms, 64 k-points): 53 s on 16 vCPUs (Intel Xeon).", "Together these used 25 vCPU-minutes."]}}